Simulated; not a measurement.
{"formula": "AuSb3", "space_group": "Cmmm", "property": "optical response and colour of a metal", "method": {"name": "r²SCAN+rVV10", "program": "dft", "known_error": "In our tests on 21 metals, its reflectance near 633 nm missed the measured one by 4 percentage points in the median, but by 19 to 28 in copper, TiN and AuAl₂, and in an earlier test by 38 in VN."}, "notes": ["The spectrum is that of independent particles, without local fields or spin–orbit coupling. The free electrons' damping isn't calculated, but taken as 0.1 eV. The transitions between bands are smeared by 0.1 eV, and their lifetimes, which would smooth peaks and dips, are left out.", "A reflectance is a flat surface's at normal incidence, and the colour is that of its mirror reflection in daylight. They and ε are means over polarisations. The film is free-standing and has that mean ε, and the sunlight is AM1.5G. The sphere is far smaller than the wavelength, and a value for a range is a mean over photon energy.", "r²SCAN+rVV10 puts the filled d bands of Au too high, so any transitions from them begin too low, in a true metal by some tenths of an eV.", "The lowest plasmon is taken as the first energy at which ε₁ rises through zero with an ε₂ under 2, or under 5 if that zero is sharp. The strongest peak of energy loss can lie far higher. Over 8 eV ε₁ often grazes zero, so the plasmon can be many eV wide, and another zero could have counted. Its energy hasn't been tested against measurement."], "caution": "The crystal's structure or ground state is in some doubt; see the notes after the results.", "values": {"unscreened_plasma_energy_of_free_electrons_eV": 8.98, "least_unscreened_plasma_energy_over_polarisations_eV": 8.36, "polarisation_of_plasmon_and_onset": "along b", "lowest_plasmon_eV": 15.8, "interband_onset_eV": null, "reflectance_percent": {"450 nm": 88, "550 nm": 89, "633 nm": 89, "650 nm": 89}, "permittivity_at_633_nm": {"ε1": -39, "ε2": 15}, "interband_ε2": {"0.5 eV": 91, "0.75 eV": 94, "1 eV": 82, "1.25 eV": 50, "1.5 eV": 31, "2 eV": 13, "3 eV": 4.6, "5 eV": 2.6}, "plasmonic_quality_−ε1/ε2_at_633_nm": 2.5, "colour_CIELAB": {"L*": 96, "a*": 0, "b*": 1, "C*": 1}, "sunlight_absorbed_by_an_opaque_piece_percent": 11, "daylight_through_a_10_nm_film_percent": 16, "width_of_hyperbolic_range_eV": 0.0, "absorption_of_a_small_sphere_in_water_um2_per_um3": {"400 to 700 nm": 5.1, "700 to 1350 nm": 1.0}, "mean_interband_ε2_from_800_to_2500_nm": 70}, "structure": {"cell": {"a": 5.881, "b": 8.298, "c": 4.166}, "sites": [["Au", "2a", 0, 0, 0], ["Sb", "2b", 0.5, 0, 0], ["Sb", "4j", 0, 0.2274, 0.5]], "relaxed_in": "r²SCAN+rVV10", "starting_structure": "a calculated one from the Alexandria database"}, "ground_state": {"method": "r²SCAN+rVV10", "program": "dft", "energy_above_hull_meV_per_atom": 51, "magnetic_order": "none"}, "notes_on_the_results": {"notes": ["The free electrons' plasma energy is 8.98 eV (8.4 along a, 9.5 along b and 9.1 along c). The plasmon is given for light polarised along b, where the crystal conducts best. With the transitions between bands, the lowest plasmon lies at 15.80 eV, where that polarisation's ε₁ rises through zero and ε₂, with the free electrons' part, is 0.61.", "Up to 8 eV, the mean ε₂ of the transitions between bands has a local peak of 4.0 at 6.1 eV. For light polarised along b, the ε₂ of the transitions between bands is already over 1 at 0.3 eV, the lowest energy that is looked at, so no onset is given. A clear window, in which it stays under 1 just above the plasmon, is looked for only where the plasmon lies under 5 eV.", "At 633 nm, depending on the polarisation, it reflects 89% along a, 91% along b and 88% along c, a contrast of 3 points.", "Between 0.5 and 5 eV, a small sphere of it in water absorbs with its most prominent peak at 4.70 eV, where its cross-section for each volume is 223 μm² per μm³ and ε is −3.8 + 2.1i for the polarisation that absorbs most. The sphere's plasmon needs ε₁ near −3.5 and a small ε₂.", "The remaining notes are on the crystal's structure and ground state.", "Another structure of this formula, one from Alexandria in space group R-3m, lies 9 meV per atom below the crystal."]}, "run_times": {"this_property": ["r²SCAN+rVV10 single point with independent-particle optics (4 atoms, 648 k-points, 324-point k-mesh for the optics, 63 bands, k·p interpolation between the k-points): 79 s on 4 vCPUs (Intel Xeon)."]}}